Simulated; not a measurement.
{"series": "Selective deposition: BCl₃ [boron trichloride], with no inhibitor, on two surfaces. The first is bare Si(100), with buckled dimers (p(2×2)), and the second is each member in turn", "what_changes": "the second surface", "about": "These values are gathered from the members' own records, and the series may have further members that aren't given here. A pair of members is compared in the methods that have both. The methods disagree on it if two put it in opposite orders, each by more than any stated margin, and it's otherwise too close to tell if one is within that margin. Signs are counted likewise. A percentage is null where the mean size is within the margin. Agreement between methods doesn't show that they're right.", "quantities": [{"quantity": "log₁₀ of the precursor's uptake on the first surface over that on the second, at 250 °C", "methods_and_checks": ["Plane-wave PAW DFT, on periodic slabs. Learned potentials quenched any glass and proposed the poses and paths, and r²SCAN+rVV10 refined the lowest, so it gives the structures, bond lengths and charges. The other functionals' energies are single points on those structures, with hybrids only where the slab has a gap. A lower pose or path may exist, and only a few sorts of first reaction were searched. Rates are by transition-state theory, with the precursor at 10 Pa, and some vibrations only estimated. They can't exceed the collisions, so methods that reach that limit agree whatever their barriers. The precursor's uptake is how often an empty site gains it for at least a second. Where the bound molecule stays that long, every collision is assumed to count, less any that a calculated saddle before that state turns back. Otherwise it's the collisions times the chance of its likeliest reaction that leaves its central atom there. It has a range where a product can fall back or carry that atom off, or where the whole molecule, if it ignored its neighbours, would fill most sites but leaves within a second, as the further step that uses that state up takes a second or no time. Where r²SCAN+rVV10 has a by-product leave within that second, its calculated exit is the further step, and gives no range. A method that gives a member such a range has no value for it, so the tallies leave it out, and can overstate the agreement. An H that splits off on a metal is assumed not to return. rev-vdW-DF2 and optB88-vdW are close kin, so their agreement shows little. A star marks what is bound to the surface, and ·H a molecule or ligand that has taken up a hydrogen. This method's transition states missed our check against measurements: r²SCAN+rVV10 put 18 of 19, mostly of small molecules on silicon and metals, lower against the gas than experiments do, and was off by 0.38 eV on average (76% of their mean size, or 3.7 decades in a rate at 250 °C), and rev-vdW-DF2 by 0.30 eV (59%). A second check judged r²SCAN+rVV10's mean errors by pass marks that we fixed beforehand. Its measurements are mostly of small molecules, and its desorptions mostly of weakly bound ones, near 200 K. The 55 free-energy barriers to desorption from metals were 22% off, mostly too high, which passes, but is no better than guessing one value for all (rev-vdW-DF2 was 30% off, mostly too low, and misses). Without Au and Ag r²SCAN+rVV10's error is 32%, which would miss. The 31 on bare oxides and graphite were 18% off, which passes (rev-vdW-DF2 was 29% off, and misses). The 20 prefactors of desorption were 1.5 decades off, mostly too high, which only just passes, but is no better than guessing one value for all. The 16 free-energy barriers to a first reaction on metals were 26% off, mostly too low, which misses (rev-vdW-DF2 was 26% off, mostly too low, and misses). The 14 free-energy barriers to a layer's decomposition on metals were 51% off, mostly too high, which misses, and is no better than guessing one value for all (rev-vdW-DF2 was 50% off, and misses). The worst was four times too high, in a perfect layer that left its fragments no free site, and 3 more layers gave no value. The 10 chances that a precursor reacts at a collision were 4.2 decades off, too high in 8, which misses, and is no better than guessing one value for all (rev-vdW-DF2 was 4.0 decades off, too high in 8, and misses). About half of those references are our estimates from the dose that saturates a face, whereas the calculation is for its best site. The 12 chances that H₂ or CH₄ reacts at a collision with a metal were 1.6 decades off, too high in 12, which passes (rev-vdW-DF2 was 1.0 decades off, too high in 10, and passes). The 43 full layers' densities were 27% off, which misses. On metals the outcome was right for 42 of 43 molecules that react on heating, and 18 of 27 that leave whole, which misses. Another 5 of its slowest cases hadn't ended. No rate was checked for a precursor of Mo, Ru or Hf, on a native oxide, or for any precursor on a layer. Such calculations failed our test of whether they predict a measured selectivity. A kinetic rule, which we fixed beforehand, turned their energies into a call of growth on one surface, on the other, or with no selectivity. It was right for 22 of 50 published cases (44%), where always saying “no selectivity” is right for 25. Of the 25 selective cases it got 6 and had 3 backwards, and it called 9 of the other 25 selective. Where all the functionals agreed it was right for 19 of 38. On 24 further cases it got 11, as does that same guess. This tests the slabs, the energies and that rule together, and says nothing of any one energy's accuracy. The simpler comparisons of rates that are given here weren't tested themselves, and neither they nor the methods' agreement should be read as a forecast of whether or where a film grows. Each surface is one small, ideal patch, which is taken to stay as it is. A rate is that of the most reactive site that was found, however scarce, so a face with few such sites can seem as reactive as one with many. Steps, grain boundaries, dirt, later reactions, the precursor's decomposition in the gas and the growth of nuclei are left out, so a ratio of first steps' rates isn't a film's selectivity."], "members": [{"member": "amorphous Al₂O₃ with 7.2 OH per nm²", "note": "By r²SCAN+rVV10, on bare Si the precursor is taken up by reacting (BCl₃ → BCl₂* + Cl*), at about 10^4 s⁻¹. On bare Si DFT didn't search for a barrier on the way to that path's start, so the rate may be too high. On Al₂O₃ the precursor is taken up by reacting (O–H* + BCl₃ → O–BCl₂* + HCl), at about 10^4 s⁻¹. Its calculated uptake is within tenfold on the two by all 4 methods. It's over 1 s⁻¹ on both by all 4 methods. Its binding on Al₂O₃ has these doubts. One of the face's protons moved to, or well towards, another atom under the bound molecule. The binding includes that, and no barrier to it was searched for. Its reaction on Al₂O₃ has these doubts. Its saddle is very loose, or another motion's. A path with a saddle 0.25 eV lower was passed over, for its poorer product or its other stages.", "r²SCAN+rVV10": 0.0, "rev-vdW-DF2": 0.0, "optB88-vdW": 0.0, "HSE06-D3(BJ)": 0.0}, {"member": "amorphous HfO₂ with 6.7 OH per nm²", "note": "By r²SCAN+rVV10, on bare Si the precursor is taken up by reacting (BCl₃ → BCl₂* + Cl*), at about 10^4 s⁻¹. On bare Si DFT didn't search for a barrier on the way to that path's start, so the rate may be too high. On HfO₂ the precursor binds by 2.2 eV and stays, and is assumed to be taken up at every collision, which is an upper limit, as any barrier on its way in is left out. Its calculated uptake is within tenfold on the two by all 4 methods. It's over 1 s⁻¹ on both by all 4 methods. Its binding on HfO₂ has these doubts. One of the face's protons moved to, or well towards, another atom under the bound molecule. The binding includes that, and no barrier to it was searched for.", "r²SCAN+rVV10": 0.0, "rev-vdW-DF2": 0.0, "optB88-vdW": 0.0, "HSE06-D3(BJ)": 0.0}, {"member": "amorphous SiO₂ with 4.1 OH per nm²", "note": "By r²SCAN+rVV10, on bare Si the precursor is taken up by reacting (BCl₃ → BCl₂* + Cl*), at about 10^4 s⁻¹. On bare Si DFT didn't search for a barrier on the way to that path's start, so the rate may be too high. On SiO₂ the precursor is taken up by reacting (O–H* + BCl₃ → O–BCl₂* + HCl), at about 10^4 s⁻¹. Its calculated uptake is within tenfold on the two by all 4 methods. It's over 1 s⁻¹ on both by all 4 methods.", "r²SCAN+rVV10": 0.1, "rev-vdW-DF2": 0.6, "optB88-vdW": 0.2, "HSE06-D3(BJ)": 0.2}, {"member": "amorphous Si₂N₂O with 1.7 NH₂, 3.4 OH and 3.4 NH per nm²", "note": "By r²SCAN+rVV10, on bare Si the precursor is taken up by reacting (BCl₃ → BCl₂* + Cl*), at about 10^4 s⁻¹. On bare Si DFT didn't search for a barrier on the way to that path's start, so the rate may be too high. On Si₂N₂O the precursor is taken up by reacting (N–H* + BCl₃ → N–BCl₂* + HCl), at about 10^4 s⁻¹. Its calculated uptake is within tenfold on the two by all 4 methods. It's over 1 s⁻¹ on both by all 4 methods. Its binding on Si₂N₂O has these doubts. One of the face's protons moved to, or well towards, another atom under the bound molecule. The binding includes that, and no barrier to it was searched for. Its reaction on Si₂N₂O has these doubts. At its path's end the HCl has given its proton to another atom, so its desorption energy includes its forming again.", "r²SCAN+rVV10": 0.0, "rev-vdW-DF2": 0.0, "optB88-vdW": 0.0, "HSE06-D3(BJ)": 0.0}, {"member": "amorphous Si₃N₄ with 4.3 NH₂ and 4.3 NH per nm²", "note": "By r²SCAN+rVV10, on bare Si the precursor is taken up by reacting (BCl₃ → BCl₂* + Cl*), at about 10^4 s⁻¹. On bare Si DFT didn't search for a barrier on the way to that path's start, so the rate may be too high. On Si₃N₄ the precursor is taken up by reacting (N–H* + BCl₃ → N–BCl₂* + HCl), at about 10^4 s⁻¹. Its calculated uptake is within tenfold on the two by all 4 methods. It's over 1 s⁻¹ on both by all 4 methods. Its binding on Si₃N₄ has these doubts. One of the face's protons moved to, or well towards, another atom under the bound molecule. The binding includes that, and no barrier to it was searched for. Its reaction on Si₃N₄ has these doubts. At its path's end the HCl has given its proton to another atom, so its desorption energy includes its forming again.", "r²SCAN+rVV10": 0.0, "rev-vdW-DF2": 0.0, "optB88-vdW": 0.0, "HSE06-D3(BJ)": 0.0}, {"member": "dried amorphous SiO₂, with strained, exposed Si and 1.4 free OH per nm²", "note": "By r²SCAN+rVV10, on bare Si the precursor is taken up by reacting (BCl₃ → BCl₂* + Cl*), at about 10^4 s⁻¹. On bare Si DFT didn't search for a barrier on the way to that path's start, so the rate may be too high. On dried SiO₂ the precursor is taken up by reacting (BCl₃ → BCl₂* + Cl*, opening one of the face's Si–O bonds), at about 10^3 s⁻¹. Its calculated uptake is at least tenfold faster on bare Si by all 4 methods. It's over 1 s⁻¹ on both by all 4 methods.", "r²SCAN+rVV10": 1.5, "rev-vdW-DF2": 2.4, "optB88-vdW": 1.1, "HSE06-D3(BJ)": 1.4}, {"member": "methylated amorphous SiO₂ (a model of SiOCH), with 2.8 Si–CH₃ and 1.4 OH per nm²", "note": "By r²SCAN+rVV10, on bare Si the precursor is taken up by reacting (BCl₃ → BCl₂* + Cl*), at about 10^4 s⁻¹. On bare Si DFT didn't search for a barrier on the way to that path's start, so the rate may be too high. On SiOCH the precursor is taken up by reacting (O–H* + BCl₃ → O–BCl₂* + HCl), at about 10^-1 s⁻¹. Its calculated uptake is at least tenfold faster on bare Si by all 4 methods.", "r²SCAN+rVV10": 5.1, "rev-vdW-DF2": 5.6, "optB88-vdW": 4.5, "HSE06-D3(BJ)": 4.9}], "agreement": {"margin": 1.0, "all methods": {"on_each_member's_sign": {"agree": 2, "disagree": 0, "too_close_to_tell": 5}, "on_each_pair's_order": {"agree": 10, "disagree": 0, "too_close_to_tell": 11}}, "rev-vdW-DF2 against r²SCAN+rVV10": {"on_each_member's_sign": {"agree": 2, "disagree": 0, "too_close_to_tell": 5}, "on_each_pair's_order": {"agree": 11, "disagree": 0, "too_close_to_tell": 10}, "mean_difference": 0.271, "mean_absolute_difference_as_percent_of_the_mean_size": null, "mean_absolute_difference_in_changes_between_members_as_percent_of_their_mean_size": 22.8}, "optB88-vdW against r²SCAN+rVV10": {"on_each_member's_sign": {"agree": 2, "disagree": 0, "too_close_to_tell": 5}, "on_each_pair's_order": {"agree": 10, "disagree": 0, "too_close_to_tell": 11}, "mean_difference": -0.129, "mean_absolute_difference_as_percent_of_the_mean_size": null, "mean_absolute_difference_in_changes_between_members_as_percent_of_their_mean_size": 15.8}, "HSE06-D3(BJ) against r²SCAN+rVV10": {"on_each_member's_sign": {"agree": 2, "disagree": 0, "too_close_to_tell": 5}, "on_each_pair's_order": {"agree": 11, "disagree": 0, "too_close_to_tell": 10}, "mean_difference": -0.0286, "mean_absolute_difference_as_percent_of_the_mean_size": null, "mean_absolute_difference_in_changes_between_members_as_percent_of_their_mean_size": 6.0}}}, {"quantity": "the precursor's binding energy on the first clean surface less that on the second, in eV, which is negative where the first binds it more strongly", "methods_and_checks": ["Plane-wave PAW DFT, on periodic slabs. Learned potentials quenched any glass and proposed the poses and paths, and r²SCAN+rVV10 refined the lowest, so it gives the structures, bond lengths and charges. The other functionals' energies are single points on those structures, with hybrids only where the slab has a gap. A lower pose or path may exist, and only a few sorts of first reaction were searched. This method's transition states missed our check against measurements: r²SCAN+rVV10 put 18 of 19, mostly of small molecules on silicon and metals, lower against the gas than experiments do, and was off by 0.38 eV on average (76% of their mean size, or 3.7 decades in a rate at 250 °C), and rev-vdW-DF2 by 0.30 eV (59%). A second check judged r²SCAN+rVV10's mean errors by pass marks that we fixed beforehand. Its measurements are mostly of small molecules, and its desorptions mostly of weakly bound ones, near 200 K. The 55 free-energy barriers to desorption from metals were 22% off, mostly too high, which passes, but is no better than guessing one value for all (rev-vdW-DF2 was 30% off, mostly too low, and misses). Without Au and Ag r²SCAN+rVV10's error is 32%, which would miss. The 31 on bare oxides and graphite were 18% off, which passes (rev-vdW-DF2 was 29% off, and misses). The 20 prefactors of desorption were 1.5 decades off, mostly too high, which only just passes, but is no better than guessing one value for all. The 16 free-energy barriers to a first reaction on metals were 26% off, mostly too low, which misses (rev-vdW-DF2 was 26% off, mostly too low, and misses). The 14 free-energy barriers to a layer's decomposition on metals were 51% off, mostly too high, which misses, and is no better than guessing one value for all (rev-vdW-DF2 was 50% off, and misses). The worst was four times too high, in a perfect layer that left its fragments no free site, and 3 more layers gave no value. The 10 chances that a precursor reacts at a collision were 4.2 decades off, too high in 8, which misses, and is no better than guessing one value for all (rev-vdW-DF2 was 4.0 decades off, too high in 8, and misses). About half of those references are our estimates from the dose that saturates a face, whereas the calculation is for its best site. The 12 chances that H₂ or CH₄ reacts at a collision with a metal were 1.6 decades off, too high in 12, which passes (rev-vdW-DF2 was 1.0 decades off, too high in 10, and passes). The 43 full layers' densities were 27% off, which misses. On metals the outcome was right for 42 of 43 molecules that react on heating, and 18 of 27 that leave whole, which misses. Another 5 of its slowest cases hadn't ended. No rate was checked for a precursor of Mo, Ru or Hf, on a native oxide, or for any precursor on a layer. These are calculated steps on ideal slabs, and no forecast of whether or where a film grows, even where the methods agree. A rule that we built on such steps called 22 of 50 published cases of selective deposition rightly (44%), where always saying “no selectivity” gets 25."], "members": [{"member": "amorphous Al₂O₃ with 7.2 OH per nm²", "note": "Its binding on Al₂O₃ has these doubts. One of the face's protons moved to, or well towards, another atom under the bound molecule. The binding includes that, and no barrier to it was searched for.", "r²SCAN+rVV10": 0.87, "rev-vdW-DF2": 0.6, "optB88-vdW": 0.62, "HSE06-D3(BJ)": 0.8}, {"member": "amorphous HfO₂ with 6.7 OH per nm²", "note": "Its binding on HfO₂ has these doubts. One of the face's protons moved to, or well towards, another atom under the bound molecule. The binding includes that, and no barrier to it was searched for.", "r²SCAN+rVV10": 1.25, "rev-vdW-DF2": 1.0, "optB88-vdW": 0.99, "HSE06-D3(BJ)": 1.24}, {"member": "amorphous SiO₂ with 4.1 OH per nm²", "r²SCAN+rVV10": -0.16, "rev-vdW-DF2": -0.28, "optB88-vdW": -0.33, "HSE06-D3(BJ)": -0.29}, {"member": "amorphous Si₂N₂O with 1.7 NH₂, 3.4 OH and 3.4 NH per nm²", "note": "Its binding on Si₂N₂O has these doubts. One of the face's protons moved to, or well towards, another atom under the bound molecule. The binding includes that, and no barrier to it was searched for.", "r²SCAN+rVV10": 0.59, "rev-vdW-DF2": 0.47, "optB88-vdW": 0.47, "HSE06-D3(BJ)": 0.53}, {"member": "amorphous Si₃N₄ with 4.3 NH₂ and 4.3 NH per nm²", "note": "Its binding on Si₃N₄ has these doubts. One of the face's protons moved to, or well towards, another atom under the bound molecule. The binding includes that, and no barrier to it was searched for.", "r²SCAN+rVV10": 0.83, "rev-vdW-DF2": 0.75, "optB88-vdW": 0.73, "HSE06-D3(BJ)": 0.85}, {"member": "dried amorphous SiO₂, with strained, exposed Si and 1.4 free OH per nm²", "r²SCAN+rVV10": -0.4, "rev-vdW-DF2": -0.54, "optB88-vdW": -0.5, "HSE06-D3(BJ)": -0.5}, {"member": "methylated amorphous SiO₂ (a model of SiOCH), with 2.8 Si–CH₃ and 1.4 OH per nm²", "r²SCAN+rVV10": -0.54, "rev-vdW-DF2": -0.67, "optB88-vdW": -0.65, "HSE06-D3(BJ)": -0.64}], "agreement": {"margin": 0.05, "all methods": {"on_each_member's_sign": {"agree": 7, "disagree": 0}, "on_each_pair's_order": {"agree": 20, "disagree": 0, "too_close_to_tell": 1}}, "rev-vdW-DF2 against r²SCAN+rVV10": {"on_each_member's_sign": {"agree": 7, "disagree": 0}, "on_each_pair's_order": {"agree": 20, "disagree": 0, "too_close_to_tell": 1}, "mean_difference": -0.159, "mean_absolute_difference_as_percent_of_the_mean_size": 23.9, "mean_absolute_difference_in_changes_between_members_as_percent_of_their_mean_size": 9.6}, "optB88-vdW against r²SCAN+rVV10": {"on_each_member's_sign": {"agree": 7, "disagree": 0}, "on_each_pair's_order": {"agree": 20, "disagree": 0, "too_close_to_tell": 1}, "mean_difference": -0.159, "mean_absolute_difference_as_percent_of_the_mean_size": 23.9, "mean_absolute_difference_in_changes_between_members_as_percent_of_their_mean_size": 9.4}, "HSE06-D3(BJ) against r²SCAN+rVV10": {"on_each_member's_sign": {"agree": 7, "disagree": 0}, "on_each_pair's_order": {"agree": 20, "disagree": 0, "too_close_to_tell": 1}, "mean_difference": -0.0643, "mean_absolute_difference_as_percent_of_the_mean_size": 10.6, "mean_absolute_difference_in_changes_between_members_as_percent_of_their_mean_size": 7.5}}}]}